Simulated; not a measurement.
{"formula": "GdPdSn", "space_group": "Pnma", "property": "orbital make-up of the electronic states", "method": {"name": "r²SCAN, with Löwdin's projections of the states", "program": "our DFT code", "known_error": "In our tests on 61 crystals, our DFT code and VASP agreed within 0.05 eV on a centre and 1 point on a share nine times in ten, but another choice of orbitals often changes a share by 10 to 60% of itself, and typically moves a centre by 0.1 eV, or by 0.3 for an early metal's d and 0.7 for a metal's p."}, "notes": ["Our DFT code projects the states on free atoms' orbitals, made orthogonal by Löwdin's method, and our own script averages over energy, so counts and shares are approximate.", "A shell's centre is the mean energy of the middle 80% of its filled states, over all its element's atoms, and its marks are the means around their 10% and 90% points. Its count includes its share of the bonds, so a formally empty shell has one too.", "r²SCAN puts Gd's filled 4f states about 3 eV too high, and its empty ones too low.", "Energies are from the Fermi level, and states are counted down to −12 eV, or −17 for Gd 5d, Sn 5s and Sn 5p. A shell may have gaps between its marks, so its centre is a mean and needn't be a level. Weight in a distant band can pull a mark far out, and the centre too.", "Densities of states are of both spins, and are converged to about 5%, except beside narrow peaks and in dips. Those at the Fermi level are averaged over about 0.1 eV, so beside a steep edge they take in its tail.", "The rest of the states lies in shells that aren't named, such as most elements' outer s, or in no orbital, as between the atoms. Most metals' empty p shells aren't projected on, so their neighbours' counts and shares take in part of that weight.", "The d shell of Gd is wide enough to take in part of the neighbours' states, so its weight in the filled states and at the Fermi level can be too high.", "These states are calculated without spin–orbit coupling, which would split Gd 4f and Sn 5p.", "The remaining notes are on the crystal's structure and ground state.", "r²SCAN can choose the wrong magnetic order in a metal."], "caution": "The crystal's structure or ground state is in some doubt; see the notes after the results.", "structure": {"cell": {"a": 7.31, "b": 4.646, "c": 7.942}, "sites": [["Gd", "4c", -0.0109, 0.25, 0.2048], ["Pd", "4c", 0.2022, 0.25, 0.5838], ["Sn", "4c", 0.308, 0.25, 0.912]], "relaxed_in": "r²SCAN", "starting_structure": "a measured one from the Crystallography Open Database"}, "values": {"filled_shells": {"Gd 5d": {"electrons_per_atom": 2.0, "centre_eV": -2.31, "lower_mark_eV": -6.5, "upper_mark_eV": -0.3}, "Gd 4f": {"electrons_per_atom": 7.1, "centre_eV": -5.59, "lower_mark_eV": -5.6, "upper_mark_eV": -5.6}, "Pd 4d": {"electrons_per_atom": 9.3, "centre_eV": -3.28, "lower_mark_eV": -4.3, "upper_mark_eV": -2.1}, "Sn 5s": {"electrons_per_atom": 1.3, "centre_eV": -7.7, "lower_mark_eV": -8.7, "upper_mark_eV": -3.4}, "Sn 5p": {"electrons_per_atom": 3.0, "centre_eV": -2.51, "lower_mark_eV": -4.6, "upper_mark_eV": -0.4}}, "states_at_the_fermi_level_per_eV_per_atom": 0.5, "mean_states_per_eV_per_atom_in_ranges_from_the_fermi_level": {"−1.5 to 0 eV": 0.64, "−0.3 to 0 eV": 0.58, "0 to 0.3 eV": 0.4, "0 to 1.5 eV": 0.93}, "shares_at_the_fermi_level_percent": {"Gd 5d": 41, "Sn 5p": 33, "Pd 4d": 16, "Gd 4f": 3, "Sn 5s": 2, "the rest": 6}, "states_at_the_fermi_level_per_eV_per_atom_of_its_element": {"Gd 5d": 0.61, "Gd 4f": 0.042, "Pd 4d": 0.24, "Sn 5s": 0.027, "Sn 5p": 0.5}}, "ground_state": {"method": "r²SCAN", "program": "our DFT code", "energy_above_hull_meV_per_atom": 0, "magnetic_order": "antiferromagnetic"}, "notes_on_the_results": {"notes": ["Within 1.5 eV of the Fermi level the density of states, per eV and atom and averaged over about 0.1 eV, is highest (7.58) at the upper end of that range. Within 1.5 eV of the Fermi level it is lowest (0.36) at +0.25 eV.", "The remaining notes are on the crystal's structure and ground state.", "Learned potentials relaxed some other structures of this formula and put them higher, and DFT didn't calculate them, so one may still be lower."]}, "run_times": {"this_property": ["Our DFT code, r²SCAN single point with density of states (24 atoms, 100 k-points, 567-point k-mesh for the density of states, spin-polarised): 4.3 min on 16 vCPUs (AMD EPYC)."]}}